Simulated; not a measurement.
{"property": "hyperfine couplings of a paramagnetic defect, as ESR and ENDOR would see them", "host": "monoclinic ZrO₂", "formula": "ZrO2", "defect": "Ga on a site of Zr next to Si on a site of Zr", "symbol": "Ga_Zr–Si_Zr", "charge": 0, "spin_S": "1/2", "method": "Every coupling is calculated by DFT, and not measured, in the plane-wave PAW program VASP 6.6.1 (a patched build), with the tensors as in Szász, Hornos, Marsman and Gali (Phys. Rev. B 88, 075202). Each is under its method's name: the screened hybrid HSE06; DD-PBE0, an unscreened hybrid with a share of 1/ε∞ = 0.206 of exact exchange (with ε∞ from r²SCAN in our DFT code); the meta-GGA r²SCAN; or the GGA PBEsol. With less exact exchange a trapped carrier tends to spread further. The cell has 144 sites, on r²SCAN's lattice from our DFT code, with the Γ point alone, a cutoff of 405 eV and the PAW files Ga_d_GW, O, Si_GW and Zr_sv_GW. The starting structure and the spin came from an earlier search over sites, shapes and spins, in r²SCAN and HSE06 in our DFT code. HSE06 relaxed it at that spin, aiming at forces under 0.05 eV/Å. Each method was then made self-consistent at that one structure and spin, from HSE06's orbitals. The contact term includes VASP's perturbative term for the core's polarisation at O, which VASP finds with a GGA's potential in every method. It leaves out the frozen core's polarisation at Ga, Si and Zr. The calculation is scalar-relativistic, with no spin–orbit coupling, and so has no g shift and no orbital term. It has no vibrations either. Nuclear spins, moments and abundances are from EasySpin's table, after Stone (IAEA INDC(NDS)-0658 and 0650).", "lab_check": "For nuclei other than transition-metal guests' own, the method passed its check against 73 measured couplings of 45 centres: HSE06's median error in a coupling's size was 7%, with 65 within 30%. DD-PBE0's was 7%, r²SCAN's 10% and PBEsol's 19%. HSE06's median error in 16 measured quadrupole couplings' sizes was 8%, and 58 of 71 centres had the point group of their source's model. Signs weren't checked, and many of the measured values were read from abstracts or from others' tables. Another 8 measured centres have no finished calculation.", "known_error": "In tests in HSE06 on a few centres, the largest coupling of the atom with the most spin changed by up to 7% in a cell twice as large (5 centres, in SiC, AlN, Si₃N₄ and HfO₂), by up to 3% with a higher cutoff and finer grids (9 centres), and by under 1% when relaxed further (10). In the first two of those tests, weaker couplings changed by up to 11% and 6%. All of those were at the Γ point. For five more centres in smaller cells of InGaZnO₄, In₂O₃ and ZnO, three of them at a mean-value point, the higher cutoff and finer grids changed none by over 4%. In narrower gaps the spin reaches further, and the errors are larger: for Se⁺ in Si, in PBEsol, 512 sites on a mesh changed the nearest Si's coupling by about 20%, and a weaker one by over a factor of two. Each PAW file was tested on a few small radicals or free ions, against all-electron X2C in PySCF in the same functional, with the coupling's operator by our own code. Each isotope below has VASP's error in a for the worst test with s-like spin, and for the worst with pure p or d spin, whose a comes from polarisation alone, where there was such a test. Those errors are percentages of the all-electron HSE06 value, and a positive one lies on the side away from zero. With p or d spin, much of r²SCAN's and PBEsol's difference from HSE06 in a is this error in the core's treatment, so b and the atoms' spins compare the functionals more fairly. The field gradients weren't tested in that way. Quadrupole couplings of B, Zn, Ga, Ge and In may be somewhat off. Searching 61 defects again, with three times the random moves, found a lower state at 7 of their 183 stable charges (4%).", "definitions": "Couplings are for H = S·A·I, with the state's whole spin S, and include the sign of the isotope's magnetic moment. The isotropic part a is the contact term. The axial part b is half of the dipolar principal value of largest size, so an axial tensor has a + 2b along its axis and a − b across it. At g = 2, 28.0 MHz splits a line by 1 mT. Vzz is the electric field gradient's principal value of largest size, and η is |Vxx − Vyy|/|Vzz|. In the methods other than HSE06, b and Vzz are from the principal values whose axes lie nearest to HSE06's. An atom's spin is the net spin, in electrons, of all the space that is nearer to it than to any other atom, so a vacancy's is shared among its neighbours. The parts by angular momentum are those within its PAW sphere, which misses much of a diffuse orbital and can take in some of a neighbour's. Places are in Å from the defect's middle. They and the axes are in the Cartesian frame of the primitive cell below. A small v is a vacancy.", "notes": ["The search met a lower state, at this charge or another, in which the host had rearranged further or another defect had formed. That state wasn't taken as a start.", "A small a of Zr is rough, and wasn't used in finding the point group. The couplings were calculated with VASP's fine grid doubled. "], "structure_in_HSE06": {"in_words": "One Ga lies on a 7-fold site of Zr, with 6 O at 1.92 to 2.10 Å. One Si lies 0.75 Å from a 7-fold site of Zr, with 4 O at 1.64 to 1.66 Å. Those two atoms are 3.25 Å apart.", "atoms_as_element_x_y_z_spin": ["Ga 0.42 0.94 -1.26 0.00", "Si -0.42 -0.94 1.26 -0.01", "O -1.11 0.10 2.31 0.00", "O -0.67 -0.49 -0.30 0.02", "O -1.42 -2.27 1.26 0.00", "O 1.21 -0.66 1.36 0.38", "O -1.19 1.96 -1.42 0.00", "O -0.29 0.11 -2.95 0.00", "O 1.23 1.98 0.27 0.00", "O 1.95 -0.30 -1.81 0.00", "O 1.59 2.35 -2.30 0.00", "O 1.31 -0.24 3.44 0.57", "Zr -2.38 -1.81 -0.69 0.00", "O 1.31 -3.11 0.27 0.00"]}, "spin_on_all_atoms_by_element": {"HSE06": {"Ga": 0.0, "O": 1.03, "Si": -0.01, "Zr": -0.02}, "DD-PBE0": {"Ga": 0.0, "O": 1.02, "Si": -0.01, "Zr": -0.02}, "r²SCAN": {"Ga": 0.0, "O": 1.02, "Si": -0.01, "Zr": -0.02}, "PBEsol": {"Ga": 0.0, "O": 1.01, "Si": 0.0, "Zr": -0.01}}, "isotopes": {"²⁹Si": {"I": "1/2", "γ/2π_MHz/T": -8.465, "natural_abundance_percent": 4.6832, "tests_on_radicals": {"with s-like spin": {"all_electron_a_in_HSE06_MHz": -416, "VASP's_error_percent": {"HSE06": 1, "r²SCAN": -5, "PBEsol": 2}}, "with pure p spin": {"all_electron_a_in_HSE06_MHz": -145, "VASP's_error_percent": {"HSE06": 3, "r²SCAN": -15, "PBEsol": 8}}, "VASP's_error_in_b_in_HSE06_percent": -1}}, "⁶⁹Ga": {"I": "3/2", "γ/2π_MHz/T": 10.248, "Q_barn": 0.171, "natural_abundance_percent": 60.108, "tests_on_radicals": {"with s-like spin": {"all_electron_a_in_HSE06_MHz": 1783, "VASP's_error_percent": {"HSE06": -1, "r²SCAN": -3, "PBEsol": 0}}, "with pure p spin": {"all_electron_a_in_HSE06_MHz": -310, "VASP's_error_percent": {"HSE06": 22, "r²SCAN": 31, "PBEsol": 5}}, "VASP's_error_in_b_in_HSE06_percent": -2}}, "¹⁷O": {"I": "5/2", "γ/2π_MHz/T": -5.774, "Q_barn": -0.0256, "natural_abundance_percent": 0.038, "tests_on_radicals": {"with s-like spin": {"all_electron_a_in_HSE06_MHz": -275, "VASP's_error_percent": {"HSE06": 3, "r²SCAN": 15, "PBEsol": 6}}, "with pure p spin": {"all_electron_a_in_HSE06_MHz": -58.8, "VASP's_error_percent": {"HSE06": 5, "r²SCAN": 69, "PBEsol": 19}}, "VASP's_error_in_b_in_HSE06_percent": 2}}, "⁹¹Zr": {"I": "5/2", "γ/2π_MHz/T": -3.975, "Q_barn": -0.176, "natural_abundance_percent": 11.22, "tests_on_radicals": {"with pure d spin": {"all_electron_a_in_HSE06_MHz": 241, "VASP's_error_percent": {"HSE06": 16, "r²SCAN": 58}}, "with s-like spin": {"all_electron_a_in_HSE06_MHz": -255, "VASP's_error_percent": {"HSE06": -12, "r²SCAN": -9, "PBEsol": -10}}, "VASP's_error_in_b_in_HSE06_percent": 0}}}, "about_the_shells": "No symmetry was imposed on the runs. The approximate point group has those of the crystal's operations that keep the nearby atoms within 0.07 Å (0.2 Å in a flexible network, if its bonds match), and the main spins and their couplings within 15%, in HSE06 or on a mesh if one was run. Spins and tensors are averaged over it, since the supercell and its k-point often have less symmetry than the defect. Where they split like nuclei by more than that, the group found is too low. A shell is the nuclei of one element that lie about as far from the defect's middle and whose principal values match within about 5% of the largest, by symmetry or by chance. Its values are their mean, and its place, neighbours and axis are those of one of them. Only the defect's own atoms, those with the most spin and the most strongly coupled are given, and none that lies nearly as close to the defect's image in the next cell. The values are for one frozen structure, whose spin can be gathered on fewer atoms than ESR finds. A real centre that hops or tunnels between like distortions shows their average, and one on another of the host's sites may differ.", "approximate_point_group": "C1", "shells": [{"nucleus": "²⁹Si", "count": 1, "role": "the defect's own", "place_Å": "-0.42 -0.94 1.26", "from_the_nearest_atom_with_the_most_spin_Å": 2.88, "neighbours": "4 O at 1.64 to 1.66 Å", "spin_on_each_atom": {"HSE06": -0.005, "DD-PBE0": -0.005, "r²SCAN": -0.005, "PBEsol": -0.003}, "spin_in_its_sphere_in_HSE06": {"s": -0.002, "p": -0.004, "d": 0.001}, "isotropic_a_MHz": {"HSE06": 18.5, "DD-PBE0": 18.0, "r²SCAN": 19.7, "PBEsol": 16.9}, "axial_b_MHz": {"HSE06": -0.62, "DD-PBE0": -0.63, "r²SCAN": -0.56, "PBEsol": -0.6}, "principal_values_in_HSE06_MHz": [19.6, 18.7, 17.3], "axis_of_b_in_HSE06": "0.86 0.39 0.32"}, {"nucleus": "⁶⁹Ga", "count": 1, "role": "the defect's own", "place_Å": "0.42 0.94 -1.26", "from_the_nearest_atom_with_the_most_spin_Å": 4.93, "neighbours": "6 O at 1.92 to 2.10 Å", "spin_on_each_atom": {"HSE06": 0.0, "DD-PBE0": 0.0, "r²SCAN": 0.0, "PBEsol": 0.0}, "isotropic_a_MHz": {"HSE06": 0.23, "DD-PBE0": 0.41, "r²SCAN": 0.85, "PBEsol": 1.45}, "axial_b_MHz": {"HSE06": 0.25, "DD-PBE0": 0.25, "r²SCAN": 0.24, "PBEsol": 0.26}, "principal_values_in_HSE06_MHz": [0.73, -0.07, 0.03], "axis_of_b_in_HSE06": "0.32 -0.42 0.85", "quadrupole_coupling_eQVzz/h_MHz": {"HSE06": 20.6, "DD-PBE0": 20.6, "r²SCAN": 20.1, "PBEsol": 20.0}, "η_in_HSE06": 0.45}, {"nucleus": "¹⁷O", "count": 1, "role": "the one with the most spin in HSE06", "place_Å": "1.31 -0.24 3.44", "neighbours": "1 O at 2.13 Å and 3 Zr at 2.16 to 2.22 Å", "spin_on_each_atom": {"HSE06": 0.572, "DD-PBE0": 0.56, "r²SCAN": 0.538, "PBEsol": 0.489}, "spin_in_its_sphere_in_HSE06": {"s": 0.014, "p": 0.488}, "isotropic_a_MHz": {"HSE06": -84.2, "DD-PBE0": -78.5, "r²SCAN": -108, "PBEsol": -56.8}, "core's_part_of_a_in_HSE06_MHz": 79.4, "axial_b_MHz": {"HSE06": -92.0, "DD-PBE0": -90.1, "r²SCAN": -87.0, "PBEsol": -76.7}, "principal_values_in_HSE06_MHz": [-268, 8.39, 7.22], "axis_of_b_in_HSE06": "0.20 0.36 0.91", "quadrupole_coupling_eQVzz/h_MHz": {"HSE06": -8.25, "DD-PBE0": -8.0, "r²SCAN": -7.46, "PBEsol": -6.34}, "η_in_HSE06": 0.1}, {"nucleus": "¹⁷O", "count": 1, "place_Å": "1.21 -0.66 1.36", "from_the_nearest_atom_with_the_most_spin_Å": 2.13, "neighbours": "1 Si at 1.66 Å and 2 Zr at 2.22 to 2.80 Å", "spin_on_each_atom": {"HSE06": 0.376, "DD-PBE0": 0.378, "r²SCAN": 0.376, "PBEsol": 0.371}, "spin_in_its_sphere_in_HSE06": {"s": 0.011, "p": 0.324}, "isotropic_a_MHz": {"HSE06": -73.0, "DD-PBE0": -68.7, "r²SCAN": -87.1, "PBEsol": -51.4}, "core's_part_of_a_in_HSE06_MHz": 53.4, "axial_b_MHz": {"HSE06": -62.8, "DD-PBE0": -62.9, "r²SCAN": -62.4, "PBEsol": -59.3}, "principal_values_in_HSE06_MHz": [-199, -10.9, -9.44], "axis_of_b_in_HSE06": "0.07 0.04 1.00", "quadrupole_coupling_eQVzz/h_MHz": {"HSE06": 5.83, "DD-PBE0": 5.81, "r²SCAN": 5.65, "PBEsol": 5.42}, "η_in_HSE06": 0.4}, {"nucleus": "¹⁷O", "count": 1, "place_Å": "0.75 -0.28 5.89", "from_the_nearest_atom_with_the_most_spin_Å": 2.51, "neighbours": "4 Zr at 2.15 to 2.36 Å", "spin_on_each_atom": {"HSE06": 0.035, "DD-PBE0": 0.037, "r²SCAN": 0.043, "PBEsol": 0.05}, "spin_in_its_sphere_in_HSE06": {"s": 0.002, "p": 0.031}, "isotropic_a_MHz": {"HSE06": -12.9, "DD-PBE0": -12.6, "r²SCAN": -15.1, "PBEsol": -11.4}, "core's_part_of_a_in_HSE06_MHz": 5.08, "axial_b_MHz": {"HSE06": -6.37, "DD-PBE0": -6.55, "r²SCAN": -7.49, "PBEsol": -8.13}, "principal_values_in_HSE06_MHz": [-25.6, -6.61, -6.48], "axis_of_b_in_HSE06": "-0.37 -0.15 0.92", "quadrupole_coupling_eQVzz/h_MHz": {"HSE06": -0.84, "DD-PBE0": -0.84, "r²SCAN": -0.88, "PBEsol": -0.9}, "η_in_HSE06": 0.3}, {"nucleus": "⁹¹Zr", "count": 1, "place_Å": "2.27 1.18 2.04", "from_the_nearest_atom_with_the_most_spin_Å": 2.22, "neighbours": "7 O at 2.06 to 2.22 Å", "spin_on_each_atom": {"HSE06": -0.013, "DD-PBE0": -0.012, "r²SCAN": -0.011, "PBEsol": -0.009}, "spin_in_its_sphere_in_HSE06": {"s": -0.002, "p": -0.001, "d": -0.008}, "isotropic_a_MHz": {"HSE06": 11.3, "DD-PBE0": 11.2, "r²SCAN": 10.2, "PBEsol": 8.78}, "axial_b_MHz": {"HSE06": 0.72, "DD-PBE0": 0.66, "r²SCAN": 0.69, "PBEsol": 0.47}, "principal_values_in_HSE06_MHz": [12.8, 10.9, 10.3], "axis_of_b_in_HSE06": "0.58 0.75 -0.30", "quadrupole_coupling_eQVzz/h_MHz": {"HSE06": -46.8, "DD-PBE0": -46.8, "r²SCAN": -46.9, "PBEsol": -46.4}, "η_in_HSE06": 0.41}, {"nucleus": "¹⁷O", "count": 1, "place_Å": "-0.67 -0.49 -0.30", "from_the_nearest_atom_with_the_most_spin_Å": 4.25, "neighbours": "1 Si at 1.64 Å, 1 Ga at 2.04 Å and 1 Zr at 2.19 Å", "spin_on_each_atom": {"HSE06": 0.02, "DD-PBE0": 0.022, "r²SCAN": 0.027, "PBEsol": 0.034}, "spin_in_its_sphere_in_HSE06": {"s": 0.001, "p": 0.018}, "isotropic_a_MHz": {"HSE06": -3.52, "DD-PBE0": -3.49, "r²SCAN": -5.11, "PBEsol": -3.29}, "core's_part_of_a_in_HSE06_MHz": 3.01, "axial_b_MHz": {"HSE06": -3.76, "DD-PBE0": -3.99, "r²SCAN": -4.82, "PBEsol": -5.61}, "principal_values_in_HSE06_MHz": [-11.0, 0.28, 0.2], "axis_of_b_in_HSE06": "0.88 -0.19 0.43", "quadrupole_coupling_eQVzz/h_MHz": {"HSE06": 3.22, "DD-PBE0": 3.2, "r²SCAN": 2.99, "PBEsol": 2.98}, "η_in_HSE06": 0.62}, {"nucleus": "⁹¹Zr", "count": 1, "place_Å": "1.89 -1.93 4.66", "from_the_nearest_atom_with_the_most_spin_Å": 2.16, "neighbours": "7 O at 2.04 to 2.36 Å", "spin_on_each_atom": {"HSE06": -0.005, "DD-PBE0": -0.004, "r²SCAN": -0.005, "PBEsol": -0.003}, "spin_in_its_sphere_in_HSE06": {"s": -0.001, "d": -0.004}, "isotropic_a_MHz": {"HSE06": 8.22, "DD-PBE0": 7.88, "r²SCAN": 8.13, "PBEsol": 7.32}, "axial_b_MHz": {"HSE06": -0.47, "DD-PBE0": -0.47, "r²SCAN": -0.44, "PBEsol": -0.4}, "principal_values_in_HSE06_MHz": [9.04, 8.34, 7.28], "axis_of_b_in_HSE06": "-0.22 0.97 -0.10", "quadrupole_coupling_eQVzz/h_MHz": {"HSE06": 30.0, "DD-PBE0": 29.7, "r²SCAN": 28.6, "PBEsol": 27.9}, "η_in_HSE06": 0.79}], "agreement_between_methods": {"about": "Each is against HSE06. The overlap is 1 − Σ|s − s′|/Σ(|s| + |s′|) over all atoms, and is 1 where their spins are the same. The counts and the mean are over the shells above that have a principal value of 5 MHz or more in HSE06, and the mean is of the changes' sizes, in the principal value whose axis lies nearest to that of HSE06's largest. DD-PBE0 has nearly HSE06's share of exact exchange in this host, so their agreement is little test.", "DD-PBE0": {"overlap_of_the_atoms'_spins": 0.99, "shells_with_the_same_sign_of_a": "7 of 7", "same_strongest_shell": true, "mean_change_in_the_largest_principal_value_percent": 3}, "r²SCAN": {"overlap_of_the_atoms'_spins": 0.97, "shells_with_the_same_sign_of_a": "7 of 7", "same_strongest_shell": true, "mean_change_in_the_largest_principal_value_percent": 11}, "PBEsol": {"overlap_of_the_atoms'_spins": 0.92, "shells_with_the_same_sign_of_a": "7 of 7", "same_strongest_shell": true, "mean_change_in_the_largest_principal_value_percent": 17}}, "host_crystal": {"space_group": "P2_1/c", "primitive_cell_Å": ["5.1534 0.0000 -0.0098", "0.0000 5.2249 0.0000", "-0.8617 0.0000 5.2606"], "supercell_matrix": [[-1, -2, -1], [1, -2, 1], [-2, 1, 1]], "nearest_image_Å": 12.5}, "run_times": ["a rough start in PBEsol or PBEsol+U, an HSE06 relaxation, and the couplings in HSE06 and then in the three other methods, in VASP (144 atoms): 8,605 s on 16 vCPUs (AMD EPYC)."]}